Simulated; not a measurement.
{"formula": "K3NaH4", "space_group": "Cmmm", "property": "spin–orbit splittings at the band edges", "method": {"name": "r²SCAN with spin–orbit coupling", "program": "dft", "known_error": "In our tests on 11 semiconductors with no atom heavier than tellurium, r²SCAN's split-off energies were typically 5% under the measured ones (in Carrier and Wei, arXiv:cond-mat/0403409), while its gaps are usually too narrow, and its spin splittings have had only one test against measurement (Sakano et al., arXiv:1205.3005)."}, "notes": ["The bands, and so the gap, were made self-consistent with spin–orbit coupling, with no atom moved.", "The crystal has an inversion, which with time reversal keeps every level twofold, so no band's spins are split.", "Coordinates of k are in the reciprocal axes of the conventional cell.", "The remaining notes are on the crystal's structure and ground state.", "The gap in r²SCAN is typically 20 to 30% too narrow, by our tests."], "values": {"r²SCAN_gap_without_the_coupling_eV": 3.49, "r²SCAN_gap_with_the_coupling_eV": 3.49, "valence_top_at": "near k = (0.33, 0, 0.5)", "conduction_bottom_at": "Γ", "valence_spin_splitting_meV": 0, "valence_spin_splitting_coefficient_α_eV_Å": 0, "conduction_spin_splitting_meV": 0, "conduction_spin_splitting_coefficient_α_eV_Å": 0}, "structure": {"cell": {"a": 7.746, "b": 10.899, "c": 3.865}, "sites": [["K", "2a", 0, 0, 0], ["K", "4f", 0.25, 0.25, 0.5], ["Na", "2b", 0.5, 0, 0], ["H", "4h", 0.2663, 0, 0.5], ["H", "4i", 0, 0.2621, 0]], "relaxed_in": "r²SCAN", "starting_structure": "a calculated one from the Alexandria database"}, "ground_state": {"method": "r²SCAN", "program": "dft", "energy_above_hull_meV_per_atom": 30, "magnetic_order": "none"}, "notes_on_the_results": {"notes": ["Without the coupling, neither edge is a threefold level that lies clear of the other bands, so no split-off energy is given."]}, "run_times": {"this_property": ["r²SCAN+SOC single point with band energies (8 atoms, 54 k-points, with a search for the band edges over many further k-points): 3 s on 16 vCPUs (Intel Xeon)."]}}